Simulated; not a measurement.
{"formula": "Zr3Zn2O", "space_group": "P4_132", "property": "electric field gradients and quadrupole couplings", "method": {"name": "r²SCAN", "program": "dft", "known_error": "In our tests on 74 crystals, none a known magnet or with a U, 83 quadrupole couplings lay typically 10% from the measured ones, but small ones can be far off, and in four salts with nearly degenerate d orbitals Fe's Mössbauer splittings were mostly 1.6 to 3 times too large."}, "notes": ["The gradients are for atoms at rest. Vzz is the tensor's principal value of largest size. A coupling is the size of eQVzz/h, for the isotope's tabulated quadrupole moment Q (Stone, IAEA, INDC(NDS)-0833, 2021).", "The gradients are those of the magnetic state, whose order, uneven filling of the orbitals or slight distortion can give a site a gradient or an asymmetry that the structure's symmetry forbids. Where it makes a site's atoms differ, the largest is given. An NQR line leaves out the hyperfine field of that order, which would split it."], "caution": "Some of these results are doubtful; see the notes after them.", "values": {"sites": {"Zr": {"Vzz_1e21_V_per_m2": 4.75, "asymmetry": 0.88, "isotope": "91Zr", "quadrupole_coupling_size_MHz": 20.2, "highest_NQR_line_MHz": 5.45}, "Zn": {"Vzz_1e21_V_per_m2": -3.94, "asymmetry": 0.0, "Vzz_axis": "along ⟨111⟩", "isotope": "67Zn", "quadrupole_coupling_size_MHz": 11.6, "highest_NQR_line_MHz": 3.49}, "O": {"Vzz_1e21_V_per_m2": 0.87, "asymmetry": 0.0, "isotope": "17O", "quadrupole_coupling_size_MHz": 0.539, "highest_NQR_line_MHz": 0.162}}}, "structure": {"cell": {"a": 7.292}, "sites": [["Zr", "12d", 0.125, 0.2076, 0.4576], ["Zn", "8c", 0.0717, 0.0717, 0.0717], ["O", "4a", 0.375, 0.375, 0.375]], "relaxed_in": "r²SCAN", "starting_structure": "a calculated one from the Alexandria database"}, "ground_state": {"method": "r²SCAN", "program": "dft", "energy_above_hull_meV_per_atom": 57, "magnetic_order": "ferromagnetic", "kind_of_order_is_decided_in_this_method": false}, "notes_on_the_results": {"notes": ["Among the atoms of Zn, Vzz lies along 4 different directions.", "At Zr and O, a coarser mesh of k-points may change the gradient by up to a quarter, or by 0.04 × 10²¹ V/m² where it is small.", "Where the asymmetry is near 1, Vzz's sign and axis say little.", "The remaining notes are on the crystal's structure and ground state.", "The magnetic order is undecided, since the lowest states are too close to rank with confidence. DFT often gives a metal weak moments that the real one lacks, so this one's may not be real."]}, "run_times": {"this_property": ["r²SCAN single point with electric field gradients, 2 runs (24 atoms, spin-polarised): 51 s (256 k-points) and 78 s (500 k-points) on 16 vCPUs (AMD EPYC)."]}}